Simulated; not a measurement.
{"formula": "Na2TlGaSe4", "space_group": "I-42m", "property": "effective masses", "method": {"name": "r²SCAN+rVV10 without spin–orbit coupling or phonons, as the bare bands' conductivity masses, averaged over each edge's carriers at 300 K", "program": "The DFT code and BoltzTraP2 26.3.1", "known_error": "In our tests against HSE06 with spin–orbit coupling, r²SCAN's mean masses were 8% off for the electrons of 12 semiconductors and 13% off for the holes of nine, which were mostly too light."}, "notes": ["A carrier's mass is the harmonic mean over directions.", "The distance to the next band is the least at one k-point, among the states within 0.1 eV of the edge.", "Spin–orbit coupling on its heavy atoms can change the masses markedly.", "Coordinates of k are in the reciprocal axes of the conventional cell.", "The remaining notes are on the crystal's structure and ground state.", "The gap in r²SCAN+rVV10 is typically 20 to 30% too narrow, by our tests."], "caution": "Some of these results are doubtful; see the notes after them.", "structure": {"cell": {"a": 7.591, "c": 6.701}, "sites": [["Na", "4c", 0, 0.5, 0], ["Tl", "2a", 0, 0, 0], ["Ga", "2b", 0, 0, 0.5], ["Se", "8i", 0.1795, 0.1795, 0.2786]], "relaxed_in": "r²SCAN+rVV10", "starting_structure": "a calculated one from the Alexandria database"}, "values": {"electron_mass_mₑ": 0.59, "electron_masses_by_direction_mₑ": {"in the ab plane": 1.2, "along c": 0.29}, "electron_density_of_states_mass_mₑ": 1.5, "effective_density_of_conduction_states_at_300_K_per_cm3": 4.5e+19, "conduction_bottom_at": "zone-boundary point k = (1, 0, 0)", "distance_to_the_next_conduction_band_eV": 1.83, "hole_mass_mₑ": 0.79, "hole_masses_by_direction_mₑ": {"in the ab plane": 0.6, "along c": 2.0}, "hole_density_of_states_mass_mₑ": 2.3, "effective_density_of_valence_states_at_300_K_per_cm3": 8.8e+19, "valence_top_at": "near k = (0.24, 0.24, 0)", "distance_to_the_next_valence_band_eV": 0.28}, "ground_state": {"method": "r²SCAN+rVV10", "program": "dft", "energy_above_hull_meV_per_atom": 19, "magnetic_order": "none"}, "notes_on_the_results": {"notes": ["HSE06 puts the conduction bottom at Γ, so the electrons' masses may differ from these."]}, "run_times": {"this_property": ["r²SCAN+rVV10 single point with band energies, 2 runs (8 atoms, 45 k-points): 8 s (bands at 2 k-points) and 19 s (bands at 36 k-points) on 4 vCPUs (Intel Xeon).", "r²SCAN+rVV10 single point with band energies, 5 runs (8 atoms, 45 k-points): from 10 s to 31 s (both of those: bands at 320 k-points) on 16 vCPUs, summing to 92 s.", "BoltzTraP2, band interpolation and Boltzmann transport (8 atoms, 5 bands, 698 irreducible k-points): 17 s on 4 vCPUs (AMD EPYC).", "Together these used 27 vCPU-minutes."]}}